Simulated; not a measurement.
{"formula": "Y2Cu2B2CN", "space_group": "P4mm", "property": "relaxed structure and formation energy", "method": {"name": "r²SCAN", "program": "dft", "known_error": "On alloys and other crystals with few anions or none in our tests, it missed measured formation enthalpies by 0.05 eV per atom and volumes by 1.5% on average. Its competing phases and elements may have used any of our builds. Put on one zero, their energies agreed within 0.13 meV per atom in nine of ten, but about one magnetic run in fifty ended in another state."}, "notes": ["A learned potential took the relaxation's first steps, and DFT finished it. No distortion of lower symmetry was looked for, except any that an order of spins or orbitals brings, so the crystal may be unstable against one.", "The hull is built from a list of measured and predicted phases of these elements, in the same method. Most of those were relaxed by a learned potential and then loosely by DFT, which in a few left the potential's cell as it was.", "In our tests the cohesive energies of 22 transition metals missed by 0.4 eV per atom on average, and a compound carries its elements' errors in proportion.", "The states at the Fermi level are averaged over about 0.1 eV.", "A label such as Y1 counts that element's sites, in the structure's order.", "Our list of phases has no other structure of this formula, so none was compared."], "values": {"formation_energy_eV_per_atom": -0.732, "energy_above_hull_meV_per_atom": 65, "cohesive_energy_eV_per_atom": 5.83, "band_gap_eV": 0.0, "states_at_fermi_level_per_eV_per_atom": 0.22, "unenhanced_sommerfeld_coefficient_mJ_per_K2_per_mol_of_atoms": 0.52, "density_g_per_cm3": 6.0, "volume_Å3_per_atom": 12.2, "magnetic_order": "none", "dimensions_of_bonding": 3, "is_polar": true, "nearest_neighbours_Å": {"B–N": 1.42, "B–C": 1.46, "Cu–B": 2.22, "Y–N": 2.33, "Y–C": 2.4}, "neighbours": {"Y1": "1 C at 2.40 Å, 4 N at 2.50 Å, 4 B at 2.79 Å, 4 Cu at 3.14 Å and 8 Y at 3.53 Å", "Y2": "1 N at 2.33 Å, 4 C at 2.50 Å, 4 B at 2.84 Å, 4 Cu at 3.26 Å and 8 Y at 3.53 Å", "Cu": "4 B (2 at 2.22 and 2 at 2.24 Å), 4 Cu at 2.50 Å and 4 Y (2 at 3.14 and 2 at 3.26 Å) [CuB₄ tetrahedron, angles 104 to 112°]", "B1": "1 C at 1.46 Å and 4 Cu at 2.24 Å", "B2": "1 N at 1.42 Å, 4 Cu at 2.22 Å and 4 Y at 2.79 Å", "C": "1 B at 1.46 Å and 5 Y (1 at 2.40 and 4 at 2.50 Å)", "N": "1 B at 1.42 Å and 5 Y (1 at 2.33 and 4 at 2.50 Å)"}, "lowest_mixture_of_other_formulas": [{"formula": "YB2C2", "space_group": "P4/mbm", "share_of_atoms": 0.312, "formation_energy_eV_per_atom": -0.537, "structure_is_from": "the Materials Project"}, {"formula": "YN", "space_group": "Fm-3m", "share_of_atoms": 0.25, "formation_energy_eV_per_atom": -1.959, "structure_is_from": "the Materials Project"}, {"formula": "YCu5", "space_group": "P6/mmm", "share_of_atoms": 0.188, "formation_energy_eV_per_atom": -0.194, "structure_is_from": "the Materials Project"}, {"formula": "YB4", "space_group": "P4/mbm", "share_of_atoms": 0.156, "formation_energy_eV_per_atom": -0.66, "structure_is_from": "the Materials Project"}, {"formula": "Cu", "share_of_atoms": 0.094}], "energy_above_that_mixture_meV_per_atom": 65}, "structure": {"cell": {"a": 3.531, "c": 7.831}, "sites": [["Y", "1a", 0, 0, 0], ["Y", "1b", 0.5, 0.5, 0.3196], ["Cu", "2c", 0.5, 0, 0.669], ["B", "1a", 0, 0, 0.4932], ["B", "1b", 0.5, 0.5, 0.8399], ["C", "1a", 0, 0, 0.3068], ["N", "1b", 0.5, 0.5, 0.0216]], "relaxed_in": "r²SCAN", "before_relaxation": {"source": "a calculated one from the Open Quantum Materials Database", "space_group": "P4mm", "cell": {"a": 3.548, "c": 7.817}, "sites": [["Y", "1a", 0, 0, 0], ["Y", "1b", 0.5, 0.5, 0.3197], ["Cu", "2c", 0.5, 0, 0.668], ["B", "1a", 0, 0, 0.4946], ["B", "1b", 0.5, 0.5, 0.84], ["C", "1a", 0, 0, 0.3076], ["N", "1b", 0.5, 0.5, 0.0221]]}}, "notes_on_the_results": {"notes": ["Through its 1 C and 4 N, Y1 shares edges with 8 Y, and corners with 4 Y (Y–N–Y 172°). Through its 4 C and 1 N, Y2 shares edges with 8 Y, and corners with 4 Y (Y–C–Y 175°). That count leaves out Cu and B.", "The formation energy is relative to hcp Y (ferromagnetic in r²SCAN, unlike the real metal; the moments lower that metal by about 40 meV per Y atom), fcc Cu, α-rhombohedral B, graphite and N₂ molecules.", "No lower state came from starting with parallel spins."]}, "run_times": {"relaxation_and_ground_state": ["The learned potential PET-MAD, first guess at the structure, which DFT may not use (8 atoms): 11 s on 4 vCPUs (AMD EPYC).", "r²SCAN single point, 5 runs (8 atoms): from 5 s (294 k-points, light settings) to 15 s (294 k-points, spin-polarised, light settings) on 4 vCPUs (AMD EPYC), summing to 46 s.", "r²SCAN relaxation (8 atoms, 384 k-points, 6 steps): 11 s on 4 vCPUs (AMD EPYC).", "r²SCAN single point with band energies (8 atoms, 432 k-points, bands at 214 k-points): 38 s on 4 vCPUs (AMD EPYC).", "Together these used 7.1 vCPU-minutes."]}}